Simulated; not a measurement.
{"formula": "Cs3LiI4", "space_group": "Cmcm", "property": "Bader charges", "method": {"name": "r²SCAN+rVV10, with Bader's analysis of the density", "program": "our DFT code", "known_error": "In our tests on over 100 crystals, our DFT code's and VASP's mean charges of an element differed by 0.01 e in the median, and by about 0.3 e at most, in perchlorates, where our DFT code's match a calculation with all the electrons."}, "notes": ["Sites are numbered by element in the order of the structure's list, and are given only where an element's atoms differ by 0.05 e or more.", "A Bader charge is not an oxidation state: in a salt it's usually smaller, and in an alloy it also counts how the atoms share the space.", "Our own script averages the atoms' charges, and gives any maximum of the density on a bond between two like atoms of a non-metal or metalloid to those atoms.", "The values leave out spin–orbit coupling.", "The remaining notes are on the crystal's structure and ground state.", "The gap of a halide in r²SCAN+rVV10 is typically 25 to 35% too narrow, by our tests.", "With spin–orbit coupling a gap in r²SCAN+rVV10 is usually too narrow, so it needn't be nearer the real one than the gap without."], "values": {"mean_charges_e": {"Cs": 0.81, "Li": 0.9, "I": -0.84}, "charges_of_unlike_sites_e": {"I1": -0.81, "I2": -0.87, "I3": -0.83}, "mean_basin_volumes_Å3": {"Cs": 41.2, "Li": 4.5, "I": 61.8}}, "structure": {"cell": {"a": 5.166, "b": 33.644, "c": 9.041}, "sites": [["Cs", "4a", 0, 0, 0], ["Cs", "4c", 0, 0.1303, 0.25], ["Cs", "4c", 0, 0.7723, 0.25], ["Li", "4c", 0, 0.3701, 0.25], ["I", "4c", 0, 0.547, 0.25], ["I", "4c", 0, 0.9058, 0.25], ["I", "8f", 0, 0.3191, 0.0019]], "relaxed_in": "r²SCAN+rVV10", "starting_structure": "a calculated one from the Materials Project"}, "ground_state": {"method": "r²SCAN+rVV10", "program": "our DFT code", "energy_above_hull_meV_per_atom": 39, "magnetic_order": "none"}, "notes_on_the_results": {"notes": ["The basins leave out 5% of the cell, where the density is under 0.001 electrons per bohr³.", "The remaining notes are on the crystal's structure and ground state.", "The crystal's relaxation began in space group P2_1/m with 16 atoms in the primitive cell, and ended within 0.03 Å of the higher symmetry of space group Cmcm."]}, "run_times": {"this_property": ["Our DFT code, r²SCAN+rVV10 single point with Bader charges (16 atoms, 56 k-points): 27 s on 16 vCPUs (Intel Xeon)."]}}